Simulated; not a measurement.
{"formula": "C6H18I4N2Pb", "space_group": "P2_1/c", "property": "spin–orbit splittings at the band edges", "method": {"name": "r²SCAN with spin–orbit coupling", "program": "dft", "known_error": "In our tests on 11 semiconductors with no atom heavier than tellurium, r²SCAN's split-off energies were typically 5% under the measured ones (in Carrier and Wei, arXiv:cond-mat/0403409), while its gaps are usually too narrow, and its spin splittings have had only one test against measurement (Sakano et al., arXiv:1205.3005)."}, "notes": ["The bands, and so the gap, were made self-consistent with spin–orbit coupling, with no atom moved.", "The crystal has an inversion, which with time reversal keeps every level twofold, so no band's spins are split.", "Coordinates of k are in the reciprocal axes of the conventional cell.", "The remaining notes are on the crystal's structure and ground state.", "Without spin–orbit coupling, the gap in r²SCAN+rVV10 of a halide of Tl or Pb is typically about 10% too narrow.", "With spin–orbit coupling a gap in r²SCAN+rVV10 is usually too narrow, so it needn't be nearer the real one than the gap without."], "caution": "The crystal's structure or ground state is in some doubt; see the notes after the results.", "values": {"r²SCAN_gap_without_the_coupling_eV": 2.52, "r²SCAN_gap_with_the_coupling_eV": 1.76, "valence_top_at": "zone-boundary point k = (0.5, 0, 0)", "conduction_bottom_at": "Γ", "valence_spin_splitting_meV": 0, "valence_spin_splitting_coefficient_α_eV_Å": 0, "conduction_spin_splitting_meV": 0, "conduction_spin_splitting_coefficient_α_eV_Å": 0}, "structure": {"cell": {"a": 11.605, "b": 8.349, "c": 9.054, "beta": 107.35}, "sites": [["N", "4e", 0.2447, 0.0051, 0.6767], ["H", "4e", 0.1764, 0.538, 0.0843], ["H", "4e", 0.211, 0.0245, 0.7683], ["H", "4e", 0.2693, 0.1164, 0.6457], ["H", "4e", 0.3105, 0.7223, 0.251], ["H", "4e", 0.3426, 0.6909, 0.9965], ["H", "4e", 0.4115, 0.5625, 0.3281], ["H", "4e", 0.3853, 0.0959, 0.4821], ["H", "4e", 0.4798, 0.7214, 0.1413], ["H", "4e", 0.4918, 0.5846, 0.8478], ["Pb", "2a", 0, 0, 0], ["C", "4e", 0.3479, 0.6105, 0.223], ["C", "4e", 0.4069, 0.6346, 0.0966], ["C", "4e", 0.4582, 0.0178, 0.5486], ["I", "4e", 0.0529, 0.6836, 0.8276], ["I", "4e", 0.2805, 0.0825, 0.0798]], "relaxed_in": "r²SCAN+rVV10", "starting_structure": "a measured one from the Crystallography Open Database"}, "ground_state": {"method": "r²SCAN+rVV10", "program": "dft", "energy_above_hull_meV_per_atom": 42, "magnetic_order": "none"}, "notes_on_the_results": {"notes": ["Without the coupling, neither edge is a threefold level that lies clear of the other bands, so no split-off energy is given.", "The remaining notes are on the crystal's structure and ground state.", "The ground state's band edges weren't searched for again with spin–orbit coupling, so its gap with that may be too wide."]}, "run_times": {"this_property": ["r²SCAN single point, 2 runs (62 atoms): 9 s (12 k-points) and 16 s (48 k-points) on 16 vCPUs (AMD EPYC).", "r²SCAN single point with band energies, 2 runs (62 atoms, 12 k-points): 18 s (bands at 22 k-points) and 46 s (bands at 60 k-points) on 16 vCPUs (AMD EPYC).", "r²SCAN+SOC single point with band energies (62 atoms, 12 k-points, with a search for the band edges over many further k-points): 36 s on 16 vCPUs (AMD EPYC).", "Together these used 33 vCPU-minutes."]}}